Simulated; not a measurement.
{"formula": "V2O2(CN2)", "space_group": "P-3m1", "property": "orbital make-up of the electronic states", "method": {"name": "r²SCAN, with Löwdin's projections of the states", "program": "our DFT code", "known_error": "In our tests on 61 crystals, our DFT code and VASP agreed within 0.05 eV on a centre and 1 point on a share nine times in ten, but another choice of orbitals often changes a share by 10 to 60% of itself, and typically moves a centre by 0.1 eV, or by 0.3 for an early metal's d and 0.7 for a metal's p."}, "notes": ["Our DFT code projects the states on free atoms' orbitals, made orthogonal by Löwdin's method, and our own script averages over energy, so counts and shares are approximate.", "A shell's centre is the mean energy of the middle 80% of its filled states, over all its element's atoms, and its marks are the means around their 10% and 90% points. Its count includes its share of the bonds, so a formally empty shell has one too.", "What a shell has below the lowest energy that is counted, as in the 2s bands of N, O and F, is left out, so its count can be short.", "Energies are from the valence-band top, and states are counted down to −12 eV. A shell may have gaps between its marks, so its centre is a mean and needn't be a level. Weight in a distant band can pull a mark far out, and the centre too.", "The shares of the highest filled and the lowest empty state are means over any states that are degenerate with them. Those within 0.3 eV can differ, since a flatter band nearby can outweigh that state.", "The rest of the states lies in shells that aren't named, such as most elements' outer s, or in no orbital, as between the atoms. Most metals' empty p shells aren't projected on, so their neighbours' counts and shares take in part of that weight.", "The remaining notes are on the crystal's structure and ground state.", "r²SCAN can choose the wrong magnetic order, or give one to a crystal that really has none."], "caution": "The crystal's structure or ground state is in some doubt; see the notes after the results.", "values": {"filled_shells": {"V 3d": {"electrons_per_atom": 3.2, "centre_eV": -2.61, "lower_mark_eV": -7.0, "upper_mark_eV": -0.3}, "C 2p": {"electrons_per_atom": 1.9, "centre_eV": -6.81, "lower_mark_eV": -8.0, "upper_mark_eV": -5.0}, "O 2p": {"electrons_per_atom": 4.9, "centre_eV": -5.24, "lower_mark_eV": -7.3, "upper_mark_eV": -3.2}, "N 2p": {"electrons_per_atom": 4.0, "centre_eV": -5.57, "lower_mark_eV": -8.6, "upper_mark_eV": -2.6}}, "shares_within_0.3_eV_of_the_valence_band_top_percent": {"V 3d": 75, "N 2p": 12, "O 2p": 9, "C 2p": 2, "the rest": 2}, "shares_within_0.3_eV_of_the_conduction_band_bottom_percent": {"V 3d": 91, "N 2p": 1, "the rest": 8}, "shares_of_the_highest_filled_state_percent": {"V 3d": 74, "N 2p": 12, "O 2p": 10, "C 2p": 2, "the rest": 2}, "shares_of_the_lowest_empty_state_percent": {"V 3d": 89, "the rest": 11}, "other_spins_edge_below_the_valence_band_top_eV": 2.0, "other_spins_edge_above_the_conduction_band_bottom_eV": 0.86, "top_and_bottom_have_opposite_spins": false}, "structure": {"cell": {"a": 3.264, "c": 7.698}, "sites": [["V", "2d", "1/3", "2/3", 0.3273], ["C", "1a", 0, 0, 0], ["O", "2d", "1/3", "2/3", 0.597], ["N", "2c", 0, 0, 0.159]], "relaxed_in": "r²SCAN", "starting_structure": "a calculated one from the Alexandria database"}, "ground_state": {"method": "r²SCAN", "program": "our DFT code", "energy_above_hull_meV_per_atom": 124, "magnetic_order": "ferromagnetic"}, "notes_on_the_results": {"notes": ["The remaining notes are on the crystal's structure and ground state.", "Without a U, the gap in r²SCAN of a compound with moments on an open d shell can be several times too narrow."]}, "run_times": {"this_property": ["Our DFT code, r²SCAN single point with density of states (7 atoms, 400 k-points, 3,200-point k-mesh for the density of states, spin-polarised): 16 s on 16 vCPUs (AMD EPYC)."]}}